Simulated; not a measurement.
{"series": "Re adatoms on faces of Ta", "what_changes": "the face", "about": "These values are gathered from the members' own records, and the series may have further members that aren't given here. A pair of members is compared in the methods that have both. The methods disagree on it if two put it in opposite orders, each by more than any stated margin, and it's otherwise too close to tell if one is within that margin. Signs are counted likewise. A percentage is null where the mean size is within the margin. Agreement between methods doesn't show that they're right.", "quantities": [{"quantity": "barrier for hopping, in the easiest direction, in eV", "methods_and_checks": ["Plane-wave PAW in the DFT code. Sites and paths were searched on a learned potential that was corrected to each member's first method, and were converged in every semilocal one, while any hybrid's values are single points. A barrier for hopping is the highest saddle on the lowest route that was found from the adatom's lowest site to a copy of it, less that site's energy. On flat faces, mostly of metals, r²SCAN+rVV10's barriers have a median error of 26% against 87 measurements, which misses our mark of 20%."], "members": [{"member": "Ta(100)", "r²SCAN+rVV10": 1.861, "PBEsol": 1.905, "RPBE": 1.883}, {"member": "Ta(110)", "r²SCAN+rVV10": 0.888, "PBEsol": 0.882, "RPBE": 0.858}], "agreement": {"margin": 0.02, "all methods": {"on_each_member's_sign": {"agree": 2, "disagree": 0}, "on_each_pair's_order": {"agree": 1, "disagree": 0}}, "PBEsol against r²SCAN+rVV10": {"on_each_member's_sign": {"agree": 2, "disagree": 0}, "on_each_pair's_order": {"agree": 1, "disagree": 0}, "mean_difference": 0.019, "mean_absolute_difference_as_percent_of_the_mean_size": 1.8, "mean_absolute_difference_in_changes_between_members_as_percent_of_their_mean_size": 5.1}, "RPBE against r²SCAN+rVV10": {"on_each_member's_sign": {"agree": 2, "disagree": 0}, "on_each_pair's_order": {"agree": 1, "disagree": 0}, "mean_difference": -0.004, "mean_absolute_difference_as_percent_of_the_mean_size": 1.9, "mean_absolute_difference_in_changes_between_members_as_percent_of_their_mean_size": 5.3}}}, {"quantity": "adsorption energy, in eV", "methods_and_checks": ["Plane-wave PAW in the DFT code. Sites and paths were searched on a learned potential that was corrected to each member's first method, and were converged in every semilocal one, while any hybrid's values are single points. An adsorption energy is from the clean slab and the free atom, and is negative where the atom binds. Against 26 measured adsorption energies of metal atoms, nearly all on metals, r²SCAN+rVV10's median error is 26% (0.53 eV; always guessing the measured median gives 15%), and it binds too strongly in 21. That misses our mark of 10%."], "members": [{"member": "Ta(100)", "r²SCAN+rVV10": -7.958, "PBEsol": -8.749, "RPBE": -7.195}, {"member": "Ta(110)", "r²SCAN+rVV10": -7.033, "PBEsol": -7.67, "RPBE": -6.339}], "agreement": {"margin": 0.02, "all methods": {"on_each_member's_sign": {"agree": 2, "disagree": 0}, "on_each_pair's_order": {"agree": 1, "disagree": 0}}, "PBEsol against r²SCAN+rVV10": {"on_each_member's_sign": {"agree": 2, "disagree": 0}, "on_each_pair's_order": {"agree": 1, "disagree": 0}, "mean_difference": -0.714, "mean_absolute_difference_as_percent_of_the_mean_size": 9.5, "mean_absolute_difference_in_changes_between_members_as_percent_of_their_mean_size": 16.6}, "RPBE against r²SCAN+rVV10": {"on_each_member's_sign": {"agree": 2, "disagree": 0}, "on_each_pair's_order": {"agree": 1, "disagree": 0}, "mean_difference": 0.728, "mean_absolute_difference_as_percent_of_the_mean_size": 9.7, "mean_absolute_difference_in_changes_between_members_as_percent_of_their_mean_size": 7.5}}}]}